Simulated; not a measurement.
{"property": "capture of carriers at a defect's level", "host": "β-Ga₂O₃", "formula": "Ga2O3", "space_group": "C2/m", "defect": "N on a site of O next to S on a site of O", "symbol": "N_O–S_O", "level": "(+3/+2)", "lies_on": "site 1 of O's 3 kinds (3 Ga at a mean 1.91 Å in the crystal) and site 1 of O's 3 kinds (3 Ga at a mean 1.91 Å in the crystal)", "series": ["Capture at the levels of N_O–S_O in β-Ga₂O₃", "Capture at the (+3/+2) level of N_O in β-Ga₂O₃, alone and with a neighbouring defect", "Capture at the (+3/+2) level of S_O in β-Ga₂O₃, alone and with a neighbouring defect"], "method": "Every value is calculated by DFT, and not measured, in our plane-wave PAW DFT code. Each is under its method's name: the screened hybrid HSE06; DD-r²SCAN, which is r²SCAN with a share of 1/ε∞ = 0.265 of unscreened exact exchange; the middle-range hybrid HISS; or plain r²SCAN, whose gap is too narrow. The cell has 170 sites, on r²SCAN's lattice, with one mean-value k-point and smooth cutoffs centred on 510 eV (HSE06 and HISS) and 540 eV (DD-r²SCAN and r²SCAN). Each charge's start came from a search of many sites, shapes and spins in r²SCAN and HSE06, on an earlier build. HSE06 relaxed those starts. To find two states that a downhill path joins, one charge's structure is then given the other charge and relaxed. Each method relaxed both states at those spins, and followed each along the line through the minima, with closed shells kept unpolarised. Lower electronic states were searched for at both minima's structures, and not at the other points. The points take a looser SCF tolerance than the default, which moved a test's energy by under 0.2 meV. Where the carrier leaves its orbital on the defect, the difference of the two curves is extended as a straight line. Levels have Kumagai and Oba's correction (Phys. Rev. B 89, 195205), and count from that method's own band edges. The ions beyond the cell are added, as a second vibration that a point charge displaces, to the relaxation energies, Huang–Rhys factors, light, barriers and cross-sections. Cross-sections follow Alkauskas, Yan and Van de Walle (Phys. Rev. B 90, 075202), on each method's anharmonic curves. All take HSE06's electron–phonon coupling with the bands within 26 meV of the edge, uncorrected for the cell's charge, and a point charge's Sommerfeld factor at HSE06's harmonic mean mass. That analysis is by our own code. There is no spin–orbit coupling, dispersion term, vibrational entropy or narrowing of the gap by vibrations.", "lab_check": {"result": "This kind missed most of the marks that were set before it was compared with measurements. Only its levels passed. The figures are HSE06's, mostly for Si, Ge and GaN, and no gate oxide or silicon nitride was checked.", "levels": "Passed in HSE06 and DD-r²SCAN, and missed in the other two. 55 of 57 were found, and missed by 0.13 eV on average (10% of the gap), and by up to 0.67. DD-r²SCAN's missed by 0.13, HISS's by 0.18 and r²SCAN's by 0.28. Differences within a host missed by 0.14 eV, which is 90% of their mean size, though those over 0.2 eV had the right sign in 93% of pairs. The only three in oxides (Ga₂O₃ and ZnO) were all about 0.4 eV too shallow (34 to 71% of their depth). HSE06's gaps of GaN and AlN are 8% too narrow, and the other hybrids' 5 to 16% too wide. Oxides' gaps may be further off.", "relaxation_energies": "Missed. 20 were too large by 0.17 eV on average (53% of the measured mean), as an offset and not a factor, and the other hybrids' were larger still. In GaN about 0.07 eV of that comes from how the measured ones are defined. Changes within a host were good to 28%, and those over 0.1 eV had the right sign in 96% of pairs. Ten phonon energies were 37% too low, largely as they leave out the ions beyond the cell.", "light": "Missed. All 16 energies were too low, by 0.45 eV on average (17%; DD-r²SCAN's missed by 12% and HISS's by 11%) and by up to 1.3 in ZnO, though changes over 0.2 eV within a host all had the right sign. Ten widths in GaN were within 11% on average, but their order was unreliable.", "cross_sections": "Missed badly. 30 of 44 got a value. The 16 that release under three times their relaxation energy were off by a median factor of 10, and by up to 10⁵. The other 14 were off by a median factor of about 6,000, and by up to 10¹⁰ or more, nearly all too low, as were all 7 at attractive centres.", "barriers": "Missed. The cross-sections' own had a value for only 11, which missed by 0.02 eV on average, or as much as their size. Of the 16 classical barriers on the curves, 8 were under 0.1 eV, and the rest were 0.12 to 2.3 eV. So a high barrier or a small cross-section here doesn't show that the real capture is slow."}, "known_error": "A random sample, of 69 levels of 25 defects, was repeated in HSE06 in a cell about twice as large, at one k-point. In gaps over 2 eV the levels moved by 0.3% of the gap on average, the relaxation energies by 1.5% of their mean and the barriers by 5% of theirs. In narrower gaps those were 1.3%, 7% and 27%, the last mostly in a few cases. Cross-sections typically moved under twofold, but at worst by over 10⁵ (in Ge). By the later, fuller set of those repeats, about one in nine distances between the minima, and one in seven Huang–Rhys factors, moved by 10% or more. Searching 26 crossings in all coordinates changed their barriers by about 20% of their mean, and lowered 5 by over 0.1 eV. In a small cell, VASP's HSE06 repeated 172 sums of the two relaxation energies to 0.3% of their mean in the wider gaps, and to 0.5% in the narrower. In one more it ended in another electronic state, and was 55% higher. A barrier that rests on an extended curve is rough. Searching 61 defects again, with three times the random moves, found a lower state at 7 of their 183 stable charges (4%).", "definitions": "Q is the mass-weighted distance along the straight line from the higher charge's minimum (x = 0) to the lower's (x = 1). A charge's relaxation energy is its energy at the other's structure above its own minimum. Its phonon energy is from the cell's curvature along Q about that minimum, and its Huang–Rhys factor counts the phonons in its relaxation. A barrier on the curves is the least classical energy at which the two states meet, with the carrier at its band's edge. Tunnelling or a crossing off the line can make a real activation energy far lower, and a repulsive centre's field adds to it. Marcus's is (released − λ)²/4λ, for the mean relaxation energy λ, where the two are within twofold. A capture is inverted if it releases more than the final charge's relaxation energy. Light's energies are vertical ones, between the level and that band's edge. They're given where they lie in the gap and both charges keep the carrier on the defect, and don't show that it glows. A width is at half height, for a Gaussian. It takes one vibration along the line for all those in the cell, and so is narrower than they would give wherever soft and stiff ones both take part. A cross-section is for direct capture by many phonons alone, into one final structure, and is the coefficient over √(3kT/m), with the density-of-states mass. It leaves out capture through excited or hydrogen-like states, other vibrations, Auger capture and light, so a real one can be far larger. The carrier is taken to be in its band, though many oxides trap holes by themselves. A host's atom between the sites, with an empty site beside it, has sometimes just swung aside by about 1 Å, with its bonds whole. A small v is a vacancy.", "notes_with_values_in_HSE06_unless_they_name_another_method": ["In this host HSE06 traps a hole with no defect, about 0.24 eV from its band's edge. So a defect binds one only by as much as its level is deeper than that.", "Some of these results are doubtful; see the notes after them."], "band_gap_eV": {"HSE06": 4.21, "DD-r²SCAN": 5.54, "HISS": 5.39, "r²SCAN": 3.02}, "level_above_valence_band_eV": {"HSE06": 1.53, "DD-r²SCAN": 2.09, "HISS": 2.16, "r²SCAN": 0.46}, "distance_between_the_minima_u½Å": {"HSE06": 8.1, "DD-r²SCAN": 8.26, "HISS": 8.47, "r²SCAN": 7.92}, "longest_move_of_an_atom_Å": {"HSE06": 0.84, "DD-r²SCAN": 0.85, "HISS": 0.86, "r²SCAN": 0.83}, "part_of_each_relaxation_energy_from_ions_beyond_the_cell_eV": 0.3, "states": [{"charge": 3, "net_spin_μB": 0, "structure_in_HSE06": "One N lies 0.33 Å from a 3-fold site of O, with 1 S at 1.61 Å and 3 Ga at 1.94 to 2.28 Å. One S lies between the sites, with 1 N at 1.61 Å, 1 O at 1.62 Å and 2 Ga at 2.36 to 2.47 Å. A 3-fold site of O is empty, 2.78 Å from the N and 1.45 Å from the S. Those two atoms are 1.61 Å apart. Of the host's other atoms, these have drawn apart: O–Ga from 1.94 to 2.75 Å.", "relaxation_energy_eV": {"HSE06": 1.85, "DD-r²SCAN": 1.97, "HISS": 2.16, "r²SCAN": 1.29}, "phonon_energy_meV": {"HSE06": 53, "DD-r²SCAN": 54, "HISS": 56, "r²SCAN": 49}, "Huang_Rhys_factor": {"HSE06": 33.0, "DD-r²SCAN": 35.0, "HISS": 37.0, "r²SCAN": 24.0}}, {"charge": 2, "net_spin_μB": 1, "structure_in_HSE06": "One N lies 0.76 Å from a 3-fold site of O, with 1 S at 1.62 Å and 2 Ga at 1.95 to 2.10 Å. One S lies 0.79 Å from a 3-fold site of O, with 1 N at 1.62 Å, 4 Ga at 2.28 to 2.86 Å and 4 O at 2.83 to 2.91 Å. Those two atoms are 1.62 Å apart.", "relaxation_is_a_rough_one_from_an_extended_curve_in": "HSE06, DD-r²SCAN, HISS and r²SCAN", "relaxation_energy_eV": {"HSE06": 3.33, "DD-r²SCAN": 3.73, "HISS": 3.79, "r²SCAN": 3.31}, "phonon_energy_meV": {"HSE06": 33, "DD-r²SCAN": 34, "HISS": 33, "r²SCAN": 32}, "Huang_Rhys_factor": {"HSE06": 97.0, "DD-r²SCAN": 110.0, "HISS": 110.0, "r²SCAN": 98.0}}], "electron_capture": {"reaction": "N_O–S_O(+3) + e⁻ → N_O–S_O(+2)", "centre": "attractive", "energy_released_eV": {"HSE06": 2.68, "DD-r²SCAN": 3.45, "HISS": 3.23, "r²SCAN": 2.57}, "barrier_rests_on_an_extended_curve_in": "HSE06, DD-r²SCAN, HISS and r²SCAN", "barrier_on_the_curves_eV": {"DD-r²SCAN": 0.02, "HISS": 0.08}, "Marcus's_barrier_eV": {"HSE06": 0.0, "DD-r²SCAN": 0.03, "HISS": 0.01}, "absorbed_light_that_frees_the_carrier_eV": {"DD-r²SCAN": 5.42, "HISS": 5.39}, "doubts_on_the_cross_section": "An attractive centre often captures much faster through its hydrogen-like states.", "direct_multiphonon_cross_section_at_300_K_cm²": {"HSE06": 4e-15, "DD-r²SCAN": 9.3e-14, "HISS": 1.6e-14, "r²SCAN": 2.3e-15}, "its_range_among_the_hybrids_in_decades": 1.4, "in_HSE06": {"coupling_eV_per_u½Å": 0.0092, "coupling_taken_at": "N_O–S_O(+2)", "Sommerfeld_factor_at_300_K": 23.0, "coefficient_at_300_K_cm³_per_s": 9.1e-08, "cross_section_cm²": {"150 K": 2.2e-15, "450 K": 6.2e-15}, "its_activation_energy_near_300_K_eV": 0.03}}, "hole_capture": {"reaction": "N_O–S_O(+2) + h⁺ → N_O–S_O(+3)", "centre": "repulsive", "energy_released_eV": {"HSE06": 1.53, "DD-r²SCAN": 2.09, "HISS": 2.16, "r²SCAN": 0.46}, "barrier_on_the_curves_eV": {"HSE06": 0.07, "DD-r²SCAN": 0.01, "HISS": 0.0}, "Marcus's_barrier_eV": {"HSE06": 0.11, "DD-r²SCAN": 0.05, "HISS": 0.06}, "emitted_light_eV": {"DD-r²SCAN": 0.12}, "doubts_on_the_cross_section": "In HSE06 and r²SCAN the curves cross close to the minimum at which the coupling was taken, where a coupling that is linear in the move vanishes, so the cross-section may be off tenfold or more, mostly by being too small. A point charge overstates the repulsion of so heavy or weakly screened a carrier.", "direct_multiphonon_cross_section_at_300_K_cm²": {"HSE06": "under 1e-24", "r²SCAN": "under 1e-24"}, "in_HSE06": {"coupling_eV_per_u½Å": 0.012, "coupling_taken_at": "N_O–S_O(+2)", "Sommerfeld_factor_at_300_K": 2.8e-09}}, "agreement_between_methods": {"the_level_lies": {"in the gap's lower half": "HSE06, DD-r²SCAN, HISS and r²SCAN"}, "the_lower_barrier_on_the_curves_is": {"neither, within 0.05 eV or both too high": "HSE06 and DD-r²SCAN", "the hole's": "HISS", "the electron's": "r²SCAN"}, "the_electron's_capture_is": {"not inverted": "HSE06, DD-r²SCAN, HISS and r²SCAN"}, "the_hole's_capture_is": {"not inverted": "HSE06 and r²SCAN", "inverted": "DD-r²SCAN and HISS"}, "range_of_λ_among_the_hybrids_as_percent_of_its_mean": 14}, "atoms_in_HSE06": {"orbital_that_takes_the_carrier": "By Löwdin's projections at x = 0.43 and one k-point, which can make like atoms differ, it has 42% on S1 (mostly p), 21% on O1 (mostly p) and 17% on N1 (mostly p), and 1% on the half of the atoms that is furthest from the defect.", "bonds_and_near_distances_that_change_most_Å_from_+3_to_+2": ["O1–S1 1.622 → 2.875", "O1–Ga8 2.753 → 1.924", "Ga5–N1 2.280 → 2.881", "Ga7–S1 2.779 → 3.211", "Ga4–O1 2.307 → 1.961", "O2–Ga4 1.881 → 2.066"], "columns": "atom | place at x = 0, in Å from the defect's middle | move to x = 1, in Å | moments at x = 0 and 1, in μB | Bader charges likewise", "nearest_atoms": ["N1 | -1.24 0.53 0.48 | 0.21 -0.36 -0.15 | 0.00 0.45 | -1.61 -1.37", "S1 | 0.30 0.31 0.06 | 0.07 -0.81 -0.20 | 0.00 0.32 | 1.03 0.19", "O1 | 0.89 1.80 -0.15 | 0.08 0.47 -0.43 | 0.00 0.02 | -1.29 -1.33", "Ga1 | -2.05 0.66 -1.28 | 0.07 -0.01 -0.03 | 0.00 0.01 | 1.93 1.93", "Ga2 | -1.83 -0.89 1.92 | 0.01 -0.05 0.01 | 0.00 0.01 | 2.03 2.02", "Ga3 | 1.35 -2.56 -1.92 | -0.01 0.05 0.00 | 0.00 0.02 | 2.01 2.00", "Ga4 | 1.41 0.70 -2.11 | -0.06 0.15 0.23 | 0.00 0.02 | 1.98 1.98", "Ga5 | -1.79 2.22 1.91 | -0.06 0.12 0.13 | 0.00 0.01 | 2.03 2.02", "Ga6 | 1.55 -0.76 1.75 | 0.04 -0.07 0.01 | 0.00 0.02 | 1.88 1.88", "O2 | 1.50 -0.90 -3.11 | -0.02 0.05 0.05 | 0.00 0.00 | -1.34 -1.34", "Ga7 | 1.58 2.26 1.58 | -0.16 -0.03 -0.38 | 0.00 0.01 | 1.98 1.99", "Ga8 | 1.33 3.90 -1.89 | -0.03 -0.10 0.18 | 0.00 0.00 | 2.03 2.05"]}, "curves_in_HSE06": {"columns": "x | Q in u½Å | the cell's energy in eV above its own minimum, of N_O–S_O(+3) | of N_O–S_O(+2). Brackets mark a point that the curve leaves out, as one charge's electrons are changing their state there or before it, and a dash one that wasn't obtained.", "points": ["-0.27 | -2.19 | 2.666 | (5.144)", "-0.22 | -1.74 | 1.449 | (3.927)", "-0.15 | -1.24 | 0.620 | (3.098)", "-0.12 | -0.95 | 0.332 | (2.810)", "0.00 | 0.00 | 0.000 | (2.469)", "0.14 | 1.16 | 0.254 | 2.421", "0.29 | 2.31 | 0.707 | 1.886", "0.43 | 3.47 | 1.097 | 1.396", "0.57 | 4.63 | 1.330 | 0.944", "0.71 | 5.79 | 1.421 | 0.501", "0.86 | 6.94 | 1.451 | 0.146", "1.00 | 8.10 | 1.551 | 0.000", "1.15 | 9.28 | 1.902 | 0.197", "1.25 | 10.11 | 2.412 | 0.635", "1.35 | 10.96 | 3.274 | 1.443", "1.45 | 11.77 | 4.519 | 2.656"]}, "host_crystal": {"primitive_cell_Å": ["0.0000 3.0398 0.0000", "-1.3888 0.0000 5.6410", "6.1283 -1.5199 0.0022"], "supercell_matrix": [[-2, -2, -1], [-4, 1, 0], [1, -1, -2]], "nearest_image_Å": 12.6, "means_over_directions_in_r²SCAN": {"optical_permittivity": 3.78, "static_permittivity": 11.0, "mean_longitudinal_optical_phonon_meV": 80}, "masses_of_one_band_and_valley_in_HSE06": {"electron": {"density_of_states": 0.27, "harmonic_mean": 0.27}, "hole": {"density_of_states": 3.7, "harmonic_mean": 3.6}}}, "notes_on_the_results": {"notes_with_values_in_HSE06_unless_they_name_another_method": ["In N_O–S_O(+3), S has left its site.", "N_O–S_O(+2) is never the lowest charge (a negative U), by at least 0.24 eV: +3 and +1 are equal at 1.29 eV from the valence band's edge, though their lowest states and its own aren't all on one kind of site.", "In HSE06, DD-r²SCAN, HISS and r²SCAN an atom moves by over 0.6 Å, so one straight vibration describes the change only roughly."]}, "run_times": ["HSE06 relaxation and search for lower electronic states in our DFT code, 3 runs (170 atoms): 25 to 45 s each on one H100.", "HSE06 in our DFT code: both charges' relaxations, the points of both curves, and the searches for lower electronic states (170 atoms): 243 s on one H100.", "HSE06 relaxation of the perfect supercell, and band edges in the primitive cell, in our DFT code (170 atoms): 19 s on one H200.", "HSE06 electron–phonon couplings with the band edges in our DFT code (170 atoms): 114 s on one H100.", "DD-r²SCAN in our DFT code: both charges' relaxations, the points of both curves, and the searches for lower electronic states (170 atoms): 347 s on one H100.", "DD-r²SCAN relaxation of the perfect supercell, and band edges in the primitive cell, in our DFT code (170 atoms): 17 s on one H200.", "HISS in our DFT code: both charges' relaxations, the points of both curves, and the searches for lower electronic states (170 atoms): 341 s on one H100.", "HISS relaxation of the perfect supercell, and band edges in the primitive cell, in our DFT code (170 atoms): 51 s on one H200.", "r²SCAN in our DFT code: both charges' relaxations, the points of both curves, and the searches for lower electronic states (170 atoms): 1,250 s on 32 vCPUs (Intel Xeon 6975P-C).", "r²SCAN relaxation of the perfect supercell, and band edges in the primitive cell, in our DFT code (170 atoms): 20 s on 32 vCPUs (AMD EPYC)."]}